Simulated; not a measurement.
{"formula": "SrGe4O9", "space_group": "P321", "property": "core-level binding energy in X-ray photoemission", "of": {"line": "Sr 3d5/2"}, "method": {"name": "HSE06 without the valence electrons' spin–orbit coupling, with a core electron taken out of one atom in a supercell of 84 atoms, and the valence electrons relaxed (ΔSCF)", "program": "dft", "known_error": "In our tests without moments, this calculation in HSE06 put 15 measured lines of elements past Ti too low by 0.4 to 2.8 eV, so only differences between one element's crystals should be set against measurements."}, "notes": ["The hole leaves the supercell charged. The DFT code adds 0.63 eV for its periodic images, with the electrons' permittivity of 3.2 that it gives in r²SCAN.", "Counted from the valence band's top, an energy tells as much of that top as of the atom's charge, and a spectrum that is counted from the Fermi level would lie higher.", "The energies are the calculation's own, with no measured line to set their scale. In the supercell, the DFT code's search for a lower state of the electrons was off. Satellites, vibrations and surfaces are left out.", "The remaining notes are on the crystal's structure and ground state.", "The gap in r²SCAN is typically 20 to 30% too narrow, by our tests."], "structure": {"cell": {"a": 11.376, "c": 4.77}, "sites": [["Sr", "3e", 0.3273, 0, 0], ["Ge", "1a", 0, 0, 0], ["Ge", "2d", "1/3", "2/3", 0.1077], ["Ge", "3f", 0.8204, 0, 0.5], ["Ge", "6g", 0.1499, 0.659, 0.6008], ["O", "3f", 0.5111, 0, 0.5], ["O", "6g", 0.0608, 0.1545, 0.237], ["O", "6g", 0.1101, 0.785, 0.7057], ["O", "6g", 0.1799, 0.5776, 0.8787], ["O", "6g", 0.2499, 0.5106, 0.3287]], "relaxed_in": "r²SCAN", "starting_structure": "a measured one from the Crystallography Open Database"}, "values": {"binding_energy_from_the_valence_band_top_eV": 129.98, "counted_from": "the valence band's top"}, "ground_state": {"method": "r²SCAN", "program": "dft", "energy_above_hull_meV_per_atom": 0, "magnetic_order": "none"}, "notes_on_the_results": {"notes": ["The same calculation in plain r²SCAN gives 132.12 eV. Part of that difference is the core's own, and alike in all of the element's crystals."]}, "run_times": {"this_property": ["HSE06 single point (42 atoms, 18 k-points): 51 s on 16 vCPUs (AMD EPYC).", "r²SCAN DFPT permittivity and Born charges with their ground state (42 atoms, 20 k-points, 20-point k-mesh for the density and further k-points of its own for the field's response): 41 s on 16 vCPUs (AMD EPYC).", "pydefect, image-charge correction: 2 s on 4 vCPUs (AMD EPYC).", "HSE06 ΔSCF core-level binding energy from a ground state and a spin-polarised core-hole run (84 atoms, 9 k-points): 27 min on 32 vCPUs (Intel Xeon).", "r²SCAN single point (42 atoms, 18 k-points): 19 s on 4 vCPUs (Intel Xeon).", "r²SCAN ΔSCF core-level binding energy from a ground state and a spin-polarised core-hole run (84 atoms, 9 k-points): 97 s on 16 vCPUs (AMD EPYC).", "Together these used 15 vCPU-hours."]}}